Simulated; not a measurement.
{"formula": "La2IrZnIn", "space_group": "P2_1/m", "property": "electric field gradients and quadrupole couplings", "method": {"name": "r²SCAN", "program": "dft", "known_error": "These runs use's own PAW data, which differ from the ground state's."}, "notes": ["The gradients are for atoms at rest. Vzz is the tensor's principal value of largest size. A coupling is the size of eQVzz/h, for the isotope's tabulated quadrupole moment Q (Stone, IAEA, INDC(NDS)-0833, 2021). A site's number counts its element's sites in the structure's order.", "Spin–orbit coupling is left out, which can move the gradients at and beside Ir and In. In our tests it moved some heavy elements' by next to nothing, and Bi's in Bi₂Se₃ by over half."], "caution": "Some of these results are doubtful; see the notes after them.", "structure": {"cell": {"a": 7.384, "b": 4.54, "c": 8.058, "beta": 107.46}, "sites": [["La", "2e", 0.1363, 0.25, 0.3363], ["La", "2e", 0.2772, 0.25, 0.9488], ["Ir", "2e", 0.8753, 0.25, 0.9089], ["Zn", "2e", 0.5541, 0.25, 0.6763], ["In", "2e", 0.6604, 0.25, 0.351]], "relaxed_in": "r²SCAN", "starting_structure": "a calculated one from the Alexandria database"}, "values": {"sites": {"La1": {"Vzz_1e21_V_per_m2": 6.46, "asymmetry": 0.57, "isotope": "139La", "quadrupole_coupling_size_MHz": 32.2, "highest_NQR_line_MHz": 6.66}, "La2": {"Vzz_1e21_V_per_m2": 8.9, "asymmetry": 0.19, "isotope": "139La", "quadrupole_coupling_size_MHz": 44.3, "highest_NQR_line_MHz": 9.46}, "Ir": {"Vzz_1e21_V_per_m2": 27.7, "asymmetry": 0.85, "Vzz_axis": "at 84° to its shortest bond (to Zn)", "isotope": "191Ir", "quadrupole_coupling_size_MHz": 547, "highest_NQR_line_MHz": 304}, "Zn": {"Vzz_1e21_V_per_m2": -4.42, "asymmetry": 0.89, "isotope": "67Zn", "quadrupole_coupling_size_MHz": 13.0, "highest_NQR_line_MHz": 3.51}, "In": {"Vzz_1e21_V_per_m2": 5.64, "asymmetry": 0.05, "isotope": "115In", "quadrupole_coupling_size_MHz": 105, "highest_NQR_line_MHz": 17.5}}}, "ground_state": {"method": "r²SCAN", "program": "dft", "energy_above_hull_meV_per_atom": 47, "magnetic_order": "none"}, "notes_on_the_results": {"notes": ["By Löwdin's projections in the DFT code, Ir's d orbitals hold 8.14 electrons, and dxy + dx²−y² − (dxz + dyz)/2 − dz² is −0.04, with z along the axis of Vzz. These counts move charge from anions to cations, so they compare only between sites with like neighbours, and to about 0.03 electron. A positive imbalance makes Vzz more positive, but uneven p orbitals, which aren't counted, often outweigh it.", "The gradient at Ir is less sure than the known error says.", "At La1, La2, Zn and In, a coarser mesh of k-points may change the gradient by up to a quarter, or by 0.04 × 10²¹ V/m² where it is small.", "Where the asymmetry is near 1, Vzz's sign and axis say little."]}, "run_times": {"this_property": ["r²SCAN single point with electric field gradients (10 atoms, 1,540 k-points): 87 s on 16 vCPUs (Intel Xeon).", "r²SCAN single point with electric field gradients on a coarser k-mesh as a check (10 atoms, 756 k-points): 1.7 min on 4 vCPUs (Intel Xeon).", "r²SCAN single point (10 atoms, 336 k-points): 25 s on 16 vCPUs (AMD EPYC).", "Together these used 37 vCPU-minutes."]}}